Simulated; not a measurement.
{"material": "amorphous Zn₅₆Ga₂₄In₁₀Sn₁₀ oxide", "family": "amorphous oxide semiconductors", "design": {"base": "Zn", "second": "In", "second_percent": 10, "third": "Ga", "third_percent": 24, "fourth": "Sn", "fourth_percent": 10}, "nominal_atomic_percent": {"Ga": 10.57, "In": 4.41, "O": 55.95, "Sn": 4.41, "Zn": 24.67}, "method": "One cell of this glass, which learned potentials quenched from the melt and DFT then relaxed. One cell's values scatter about the glass's. Springs kept the hot anions from pairing. So fast a quench leaves more disorder than a real glass has, and the composition may really crystallise or unmix. VASP then calculated the cells in r²SCAN+rVV10 at one k-point, without spin. A cell counts as relaxed if no force is over 0.15 eV/Å. A learned potential proposes how the ions follow a strain or a field, and directions in which it slides are pinned. That can leave one cell's modulus a fifth too high. The moduli are Voigt's averages, an upper bound. Neighbours are counted within 1.32 times the cation's usual distance to its three nearest anions, and their means are over the cations. The mean bond length averages each kind of bond's median. The formation energy is from the elements' crystals and molecules, whose runs had their own cutoff and k-meshes, with no correction. The electrons' responses are plain r²SCAN's. The spectrum is of independent electrons on a finer mesh, with the empty bands raised by HSE06's shift. Tauc's line is fitted where α is 30,000 to 200,000 per cm, and no gap is given where it ends well below the cells' lowest transitions. The index is at 633 nm, from ε∞ in a finite field, with that spectrum's dispersion.", "check_against_measurements": {"summary": "Against measurements on dense films and bulk glasses of oxides and oxynitrides, this method's mean error, and its root-mean-square error in a change, were: density 1% low and 5% (45 cases); Young's modulus 18% low and 21% (29 cases); index 1% high and 3% (34 cases); dielectric constant κ 3% low and 37% (76 cases); Tauc gap 13% low and 23% (31 cases, and 1 with no value). Over amorphous materials of all sorts, they were 1% high and 2% for 50 bond lengths, and 1% high and 13% for 53 coordination numbers. No formation energy or thermal conductivity was compared.", "properties": {"density": {"bar": "met", "least_change_taken_as_resolved": "12%"}, "Young's modulus": {"bar": "missed, with an error in a change of 21% (23% among films), against a bar of 11% and 64% for predicting no change", "least_change_taken_as_resolved": "26%"}, "refractive index": {"bar": "missed, with an error in a change of 4.1% among films, against a bar of 3.5% and 19% for predicting no change", "least_change_taken_as_resolved": "7%"}, "dielectric constant κ": {"bar": "missed, with an error in a change of 37% (45% among films), against a bar of 15% and 90% for predicting no change", "least_change_taken_as_resolved": "57%"}, "mean bond length": {"bar": "missed, with an error in a change of 2.7% among films, against a bar of 2% and 22% for predicting no change", "least_change_taken_as_resolved": "4%"}, "mean coordination number": {"bar": "missed, with an error in a change of 13% (15% among films), against a bar of 10% and 69% for predicting no change", "least_change_taken_as_resolved": "17%"}}}, "atoms_in_the_cell": {"Ga": 11, "In": 5, "O": 57, "Sn": 4, "Zn": 25}, "density_g_per_cm3": 5.979, "youngs_modulus_gpa": 112.699, "mean_coordination": 4.689, "mean_bond_length_angstrom": 2.0, "formation_energy_ev_per_atom": -1.747, "bulk_modulus_gpa": 111.624, "shear_modulus_gpa": 42.313, "failures": [], "structure_from_the_learned_potential": {"cubic_cell_side_angstrom": 10.69, "positions_angstrom": {"Ga": [[1.632, 5.733, 2.324], [9.854, 9.319, 3.016], [2.76, 10.44, 9.41], [10.05, 6.998, 0.711], [4.244, 7.523, 9.129], [8.12, 8.529, 9.696], [3.432, 3.495, 3.38], [4.456, 10.189, 6.844], [4.686, 2.378, 8.532], [8.679, 8.766, 6.76], [4.566, 4.395, 6.154]], "In": [[1.085, 9.108, 5.692], [4.508, 4.243, 0.589], [1.133, 3.606, 5.442], [3.862, 7.44, 4.492], [6.633, 8.036, 1.522]], "O": [[8.097, 2.416, 6.445], [6.427, 4.293, 10.418], [5.891, 0.653, 6.493], [2.874, 10.376, 5.674], [7.583, 8.081, 5.421], [9.015, 1.607, 9.564], [10.604, 5.559, 1.717], [3.544, 3.282, 9.701], [2.465, 6.865, 8.693], [1.568, 9.763, 7.794], [7.277, 6.254, 2.571], [7.46, 8.321, 8.052], [6.206, 1.515, 9.187], [0.026, 6.601, 9.694], [8.125, 5.271, 7.679], [8.954, 10.567, 6.941], [4.999, 8.737, 5.777], [9.204, 5.337, 4.614], [4.651, 3.099, 4.772], [2.229, 2.105, 4.189], [6.99, 9.489, 0.067], [2.086, 8.916, 10.335], [9.905, 0.332, 1.936], [3.822, 2.608, 1.813], [5.17, 6.388, 8.021], [5.187, 5.91, 5.265], [2.115, 7.282, 5.601], [5.287, 0.477, 3.7], [10.66, 8.454, 1.585], [4.374, 9.345, 8.622], [2.042, 4.713, 3.789], [8.631, 3.633, 1.359], [2.635, 5.412, 0.75], [8.258, 7.033, 0.199], [6.685, 1.396, 1.313], [3.547, 0.994, 7.967], [2.117, 10.58, 2.586], [1.032, 2.642, 1.462], [5.126, 8.239, 2.985], [0.029, 10.624, 4.477], [2.456, 7.398, 2.7], [3.906, 0.404, 0.114], [2.833, 4.196, 6.617], [0.281, 3.986, 9.481], [9.815, 9.258, 9.682], [5.032, 7.218, 0.107], [4.539, 5.077, 2.551], [0.369, 1.982, 6.757], [7.907, 0.781, 4.27], [10.374, 7.973, 7.045], [1.246, 0.951, 9.814], [7.18, 3.629, 4.284], [0.368, 5.133, 6.733], [10.26, 8.052, 4.339], [10.23, 2.62, 4.153], [5.566, 3.593, 7.443], [7.967, 9.146, 2.845]], "Sn": [[9.453, 1.219, 5.532], [0.756, 8.301, 8.886], [6.317, 1.868, 4.953], [0.746, 1.352, 2.933]], "Zn": [[7.513, 2.43, 10.634], [8.175, 4.353, 6.011], [7.686, 1.163, 7.962], [7.906, 0.467, 2.316], [7.621, 5.231, 0.933], [3.381, 0.414, 3.978], [6.164, 7.37, 6.69], [3.999, 6.91, 1.636], [6.326, 9.39, 4.305], [6.454, 5.02, 8.591], [8.917, 3.904, 3.264], [2.214, 5.952, 7.025], [9.872, 5.191, 8.357], [4.903, 0.978, 1.762], [10.148, 0.278, 10.595], [10.575, 6.485, 5.469], [10.405, 3.764, 0.661], [6.099, 5.117, 3.668], [0.034, 2.185, 8.751], [2.5, 2.045, 0.269], [5.609, 10.539, 10.002], [8.385, 7.033, 4.004], [1.951, 0.949, 6.898], [1.874, 8.991, 1.562], [1.75, 5.259, 9.758]]}}, "structure_relaxed_by_dft": {"cubic_cell_side_angstrom": 10.661, "positions_angstrom": {"Ga": [[1.606, 5.732, 2.335], [9.827, 9.3, 3.009], [2.739, 10.414, 9.382], [10.017, 6.971, 0.711], [4.231, 7.485, 9.105], [8.09, 8.508, 9.664], [3.424, 3.498, 3.374], [4.451, 10.158, 6.826], [4.654, 2.397, 8.507], [8.649, 8.733, 6.742], [4.558, 4.394, 6.143]], "In": [[1.074, 9.077, 5.689], [4.494, 4.266, 0.599], [1.119, 3.598, 5.433], [3.849, 7.436, 4.474], [6.612, 8.0, 1.518]], "O": [[8.075, 2.413, 6.423], [6.398, 4.277, 10.39], [5.891, 0.654, 6.489], [2.856, 10.329, 5.661], [7.566, 8.044, 5.392], [8.973, 1.589, 9.524], [10.539, 5.536, 1.747], [3.5, 3.342, 9.659], [2.457, 6.826, 8.675], [1.565, 9.727, 7.783], [7.267, 6.234, 2.567], [7.396, 8.317, 8.025], [6.164, 1.517, 9.175], [0.025, 6.556, 9.676], [8.103, 5.287, 7.657], [8.936, 10.536, 6.931], [4.991, 8.711, 5.75], [9.208, 5.304, 4.601], [4.646, 3.095, 4.759], [2.225, 2.101, 4.195], [6.961, 9.471, 0.079], [2.096, 8.871, 10.307], [9.883, 0.345, 1.924], [3.821, 2.617, 1.796], [5.135, 6.341, 7.981], [5.171, 5.91, 5.247], [2.108, 7.26, 5.591], [5.277, 0.481, 3.694], [10.633, 8.434, 1.577], [4.372, 9.313, 8.6], [2.026, 4.713, 3.803], [8.613, 3.609, 1.337], [2.612, 5.416, 0.759], [8.218, 7.006, 0.192], [6.666, 1.442, 1.344], [3.529, 1.0, 7.94], [2.134, 10.583, 2.554], [1.049, 2.667, 1.48], [5.097, 8.241, 2.952], [0.031, 10.586, 4.459], [2.43, 7.401, 2.719], [3.888, 0.419, 0.107], [2.827, 4.15, 6.62], [0.285, 3.954, 9.444], [9.794, 9.22, 9.655], [5.029, 7.148, 0.106], [4.513, 5.083, 2.562], [0.361, 1.973, 6.733], [7.883, 0.748, 4.269], [10.345, 7.933, 7.036], [1.236, 0.955, 9.794], [7.171, 3.611, 4.256], [0.373, 5.11, 6.73], [10.236, 8.023, 4.329], [10.198, 2.609, 4.139], [5.582, 3.573, 7.408], [7.94, 9.121, 2.827]], "Sn": [[9.428, 1.209, 5.517], [0.761, 8.249, 8.869], [6.307, 1.868, 4.941], [0.749, 1.359, 2.927]], "Zn": [[7.486, 2.423, 10.594], [8.164, 4.347, 5.996], [7.634, 1.153, 7.933], [7.889, 0.474, 2.3], [7.605, 5.206, 0.922], [3.379, 0.418, 3.981], [6.148, 7.329, 6.657], [3.962, 6.923, 1.635], [6.329, 9.381, 4.295], [6.442, 5.006, 8.569], [8.902, 3.889, 3.239], [2.227, 5.921, 7.002], [9.849, 5.2, 8.346], [4.889, 0.972, 1.749], [10.114, 0.273, 10.559], [10.581, 6.457, 5.447], [10.387, 3.758, 0.649], [6.09, 5.102, 3.658], [0.018, 2.171, 8.711], [2.491, 2.052, 0.274], [5.582, 10.489, 9.941], [8.395, 6.998, 3.985], [1.94, 0.946, 6.872], [1.874, 8.984, 1.555], [1.809, 5.153, 9.699]]}}, "run_times": ["melt and quench on the learned potential PET-MAD-S 1.6 (with VASP's single points, to correct its pressure), 6 runs (98 to 102 atoms): 3,060 to 5,082 s each on 16 vCPUs (AMD EPYC).", "r²SCAN+rVV10 relaxation in VASP, 6 runs (98 to 102 atoms): 1,148 to 7,231 s each on 16 vCPUs (AMD EPYC, Intel Xeon).", "r²SCAN response to a field in VASP, 4 runs (98 to 102 atoms): 1,622 to 3,632 s each on 16 vCPUs (AMD EPYC, Intel Xeon).", "r²SCAN+rVV10 force constants in VASP, 4 runs (98 to 102 atoms): 1,553 to 2,426 s each on 16 vCPUs (AMD EPYC, Intel Xeon).", "r²SCAN+rVV10 elastic constants in VASP, 6 runs (98 to 102 atoms): 2,483 to 6,592 s each on 16 vCPUs (AMD EPYC, Intel Xeon).", "HSE06 levels in VASP, 4 runs (98 to 102 atoms): 214 to 522 s each on 16 vCPUs (AMD EPYC, Intel Xeon).", "r²SCAN optical spectrum in VASP, 4 runs (98 to 102 atoms): 1,266 to 3,177 s each on 16 vCPUs (AMD EPYC)."]}